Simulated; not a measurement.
{"formula": "La3NiFeS7", "space_group": "P6_3", "property": "electric field gradients and quadrupole couplings", "method": {"name": "r²SCAN", "program": "our DFT code", "known_error": "In our tests on 74 crystals, none a known magnet or with a U, 83 quadrupole couplings lay typically 10% from the measured ones, but small ones can be far off, and in four salts with nearly degenerate d orbitals Fe's Mössbauer splittings were mostly 1.6 to 3 times too large."}, "notes": ["The gradients are for atoms at rest. Vzz is the tensor's principal value of largest size. A coupling is the size of eQVzz/h, for the isotope's tabulated quadrupole moment Q (Stone, IAEA, INDC(NDS)-0833, 2021). A site's number counts its element's sites in the structure's order.", "The gradient at Ni is less sure than the known error says. In our repeats of gradients over 0.3 × 10²¹ V/m² that passed our other checks, our DFT code's and VASP's sizes differed by over a quarter at 17 of 48 sites of Ni and 12 of 44 of Ir, against 4% of all others.", "The gradients are those of the magnetic state, whose order, uneven filling of the orbitals or slight distortion can give a site a gradient or an asymmetry that the structure's symmetry forbids. Where it makes a site's atoms differ, the largest is given. An NQR line leaves out the hyperfine field of that order, which would split it.", "The remaining notes are on the crystal's structure and ground state.", "r²SCAN can choose the wrong magnetic order, or give one to a crystal that really has none."], "caution": "Some of these results are doubtful; see the notes after them.", "structure": {"cell": {"a": 10.166, "c": 6.031}, "sites": [["La", "6c", 0.145, 0.3739, 0], ["Ni", "2a", 0, 0, 0.2918], ["Fe", "2b", "1/3", "2/3", 0.4176], ["S", "2b", "1/3", "2/3", 0.787], ["S", "6c", 0.0877, 0.2238, 0.5509], ["S", "6c", 0.0979, 0.5778, 0.2798]], "relaxed_in": "r²SCAN", "starting_structure": "a calculated one from the Alexandria database"}, "values": {"sites": {"La": {"Vzz_1e21_V_per_m2": 10.9, "asymmetry": 0.89, "Vzz_axis": "at 53° to its shortest bond (to S)", "isotope": "139La", "quadrupole_coupling_size_MHz": 54.5, "highest_NQR_line_MHz": 10.7}, "Ni": {"Vzz_1e21_V_per_m2": 1.28, "asymmetry": 0.0, "isotope": "61Ni", "quadrupole_coupling_size_MHz": 5.0, "highest_NQR_line_MHz": 2.5}, "Fe": {"Vzz_1e21_V_per_m2": -0.26, "asymmetry": 0.0}, "S1": {"Vzz_1e21_V_per_m2": 2.34, "asymmetry": 0.0, "isotope": "33S", "quadrupole_coupling_size_MHz": 3.92, "highest_NQR_line_MHz": 1.96}, "S2": {"Vzz_1e21_V_per_m2": -4.85, "asymmetry": 0.44, "isotope": "33S", "quadrupole_coupling_size_MHz": 8.14, "highest_NQR_line_MHz": 4.2}, "S3": {"Vzz_1e21_V_per_m2": 2.22, "asymmetry": 0.32, "isotope": "33S", "quadrupole_coupling_size_MHz": 3.72, "highest_NQR_line_MHz": 1.89}}}, "ground_state": {"method": "r²SCAN", "program": "our DFT code", "energy_above_hull_meV_per_atom": 0, "magnetic_order": "antiferromagnetic"}, "notes_on_the_results": {"notes": ["Where the asymmetry is near 1, Vzz's sign and axis say little.", "The remaining notes are on the crystal's structure and ground state.", "Without a U, the gap in r²SCAN of a compound with moments on an open d shell can be several times too narrow."]}, "run_times": {"this_property": ["Our DFT code, r²SCAN single point with electric field gradients (24 atoms, 96 k-points, spin-polarised): 69 s on 16 vCPUs (AMD EPYC)."]}}